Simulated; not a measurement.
{"material": "amorphous SiO₂/largely crystalline HfO₂ with an oxide layer of 75% Na and 25% Ta", "family": "dipole layers between amorphous silica and largely crystalline hafnia", "design": {"dopant": "Na", "codopant": "Ta", "share": 25}, "added_cations_1e14_per_cm2": {"Na": 5.44, "Ta": 1.81}, "method": "Learned potentials made this structure. NEP89 quenched the two films, and PET-MAD relaxed them, and then, with every mass set to 25 u, melted the middle of the stack at 5000 K, held it at 3200 K for 4.5 ps, cooled it to 1400 K in 9 ps and then to 100 K, and relaxed it. r²SCAN at 500 eV (PAW, Γ point, dipole correction) then relaxed it for up to 12 steps, towards 0.12 eV/Å. Atoms tagged 0 stayed where the potentials put them, and those tagged 2 moved as one body. The undoped stacks' and crystalline oxides' values were calculated beforehand in the DFT code, with the same PAW files. A threshold shift is the vacuum step of a blank, which is the same stack with a layer of HfO₂, less this stack's.", "check_against_measurements": "This method missed its check: for six elements, differences between mean shifts were 0.32 V off, where 0.25 was allowed and predicting no change gives 0.44. That supports a large change's direction, and not its size. The other quantities are unchecked. No measured shift was compared for Na.", "limits": "There is no silicon channel, gate metal or fixed charge, and the layer was put at the interface by hand. The potentials have no explicit long-range electrostatics. PET-MAD's energies favour large dipoles more than r²SCAN's do, so it probably exaggerates differences between layers. The slab's free faces can set its gap. The melt's height is fixed by an assumed volume for each oxide, which the added thickness mostly repeats.", "note": "This is one small glass. Its step scatters from glass to glass by 0.6 to 1.2 V, depending on the layer, so only the mean of many is a prediction. A state's shares are as the DFT code divides it among the atoms, and another division would give other shares.", "zero_of_the_shifts": "The blank only adds HfO₂ to HfO₂, which should shift nothing, yet its vacuum step lies 0.26 ± 0.05 V from that of the stack with no layer, for an unknown cause. So the zero of these shifts is unsure by about that much, and those from the blank were mostly more negative than the measured ones.", "threshold_shift_of_all_cells_V": {"mean": -1.334, "standard_error": 0.088, "cells": 127, "mean_from_the_stack_with_no_layer": -1.066}, "r2SCAN": {"vacuum_step_hafnia_less_silica_eV": -0.649, "slab_gap_eV": 3.804, "highest_filled_state_shares": {"O": 0.92, "Si": 0.0, "Hf": 0.05, "Na": 0.02, "Ta": 0.01}, "lowest_empty_state_shares": {"O": 0.4, "Si": 0.0, "Hf": 0.47, "Na": 0.0, "Ta": 0.12}, "threshold_shift_V": -1.257, "largest_force_left_eV_per_angstrom": 0.26, "dopants": {"Na": {"effective_coordination_number": 4.07, "oxygen_bond_angstrom": 2.382, "share_of_its_oxygens_on_Si": 0.43, "share_of_its_oxygens_on_Hf": 0.7}, "Ta": {"effective_coordination_number": 4.81, "oxygen_bond_angstrom": 1.932, "share_of_its_oxygens_on_Si": 0.2, "share_of_its_oxygens_on_Hf": 0.6}}, "Si_O_Si_bridges": 42, "oxygens_on_one_Si": 12, "O_O_bonds": 0}, "structure_from_the_learned_potentials": {"cell_angstrom": [10.5, 10.5, 29.0], "elements": "O O O O O Si O Si O O O O Si O Si O Si O Si O O O O Si O Si Si Si O Si O O O Si O Si Si O Si Si O O Si O O Si O Si O O O O O O O Si Si O O O O Si O O O O O O Si O O Si O Hf O O O O Hf Hf O O Hf O O Hf O O Hf O Hf O O O O O Hf O Hf O O O O O O O Hf O O O Hf Hf Hf O O Hf O Hf Hf O O O Hf Hf Hf O O O O O O Hf Hf Hf O O Hf O O O O O O Hf Na O O O O Na Na O Na Ta Na O Na O Ta O", "tags": "0001011101010110011000000001011011100000001011011100110001011111101111011222212112112211212122221211222212212112211212122211112221121112111112121111111111111111", "positions_angstrom": [[1.98, 3.914, 8.203], [7.871, 2.614, 8.321], [5.545, 5.747, 6.825], [5.398, 8.273, 10.695], [4.013, 0.08, 6.245], [2.813, 9.802, 12.241], [0.881, 7.449, 11.073], [9.985, 2.23, 16.073], [9.98, 6.447, 5.444], [5.482, 0.561, 13.933], [4.756, 4.007, 8.593], [5.113, 1.741, 9.733], [0.583, 4.335, 8.933], [7.202, 9.829, 9.948], [4.269, 7.402, 11.337], [0.914, 9.46, 9.183], [7.845, 2.907, 6.706], [6.438, 0.007, 16.338], [3.6, 1.072, 9.818], [8.814, 4.104, 6.185], [8.344, 1.584, 5.871], [6.611, 7.559, 8.502], [1.002, 4.284, 5.79], [5.262, 9.753, 6.861], [1.362, 9.98, 6.669], [8.335, 0.04, 6.393], [10.143, 5.045, 6.284], [0.492, 8.981, 10.692], [5.351, 8.254, 6.238], [3.447, 4.49, 15.625], [8.228, 3.52, 10.835], [2.798, 0.661, 8.497], [8.009, 0.129, 12.537], [8.325, 10.318, 11.008], [3.032, 10.34, 13.725], [9.176, 7.733, 6.082], [5.084, 4.227, 7.023], [10.095, 8.07, 7.379], [2.203, 3.553, 6.615], [0.196, 9.522, 7.734], [6.27, 3.27, 6.456], [4.989, 9.603, 8.448], [4.373, 10.211, 14.72], [9.394, 0.018, 7.648], [9.004, 1.086, 10.286], [1.869, 6.182, 10.959], [2.123, 1.965, 6.31], [4.069, 5.012, 12.561], [9.421, 9.082, 11.005], [3.848, 0.313, 16.122], [6.756, 10.362, 6.732], [8.835, 9.25, 5.464], [2.455, 5.365, 12.265], [3.264, 6.664, 10.244], [10.26, 2.956, 9.106], [2.582, 0.539, 6.898], [6.294, 7.138, 6.955], [3.601, 0.046, 11.042], [7.734, 7.048, 6.274], [4.05, 4.551, 14.057], [7.489, 2.615, 13.862], [4.468, 3.244, 9.988], [4.956, 6.336, 12.32], [0.787, 1.728, 15.221], [2.96, 2.551, 10.253], [10.331, 5.324, 7.886], [4.67, 4.01, 11.403], [0.95, 5.023, 10.322], [8.782, 2.551, 9.658], [0.114, 8.979, 14.543], [3.7, 4.014, 6.207], [6.096, 8.831, 9.381], [2.198, 5.473, 16.073], [1.793, 7.347, 22.029], [5.291, 0.664, 23.556], [0.043, 0.977, 21.73], [5.29, 3.471, 23.494], [9.302, 3.608, 15.722], [8.794, 2.096, 22.024], [5.314, 0.884, 17.924], [7.908, 9.063, 14.774], [1.791, 0.664, 23.552], [3.518, 3.353, 19.468], [8.255, 8.702, 17.515], [5.294, 8.724, 23.503], [5.294, 7.348, 22.033], [2.036, 4.62, 18.951], [1.033, 10.22, 17.238], [3.544, 10.012, 23.128], [6.723, 0.121, 19.15], [0.045, 10.014, 23.126], [2.94, 2.998, 15.678], [3.542, 0.978, 21.736], [8.793, 5.911, 23.554], [5.288, 5.91, 23.556], [7.047, 8.756, 21.551], [7.03, 8.779, 19.38], [0.043, 6.23, 21.734], [7.392, 0.649, 14.435], [3.573, 2.12, 17.961], [1.791, 5.91, 23.55], [3.542, 6.231, 21.734], [1.789, 3.471, 23.489], [7.042, 6.232, 21.741], [6.484, 2.542, 17.624], [3.536, 3.5, 21.539], [0.04, 4.76, 23.119], [7.352, 5.25, 18.486], [0.042, 8.751, 21.548], [3.546, 6.932, 17.911], [0.153, 3.439, 19.304], [3.539, 4.761, 23.12], [5.292, 2.096, 22.027], [8.795, 2.716, 19.778], [1.805, 7.615, 19.68], [7.044, 10.014, 23.132], [5.033, 4.698, 19.259], [1.792, 2.096, 22.02], [3.667, 8.374, 19.368], [1.796, 8.722, 23.498], [8.792, 3.472, 23.493], [0.038, 3.502, 21.536], [1.594, 6.295, 17.921], [5.447, 6.095, 17.872], [10.047, 9.354, 16.267], [3.85, 10.167, 18.819], [7.041, 3.505, 21.541], [7.043, 0.981, 21.743], [8.794, 8.723, 23.506], [4.989, 8.692, 14.986], [5.282, 2.212, 19.939], [7.041, 4.761, 23.125], [6.885, 3.431, 19.315], [2.173, 1.365, 16.652], [7.096, 6.664, 16.414], [8.798, 0.665, 23.553], [8.793, 6.632, 17.967], [4.797, 4.92, 16.439], [0.266, 2.358, 17.576], [9.047, 5.302, 13.227], [9.018, 0.872, 15.856], [3.552, 8.754, 21.546], [8.63, 7.496, 19.772], [8.794, 7.35, 22.034], [7.053, 3.977, 15.837], [1.255, 9.944, 11.773], [5.421, 7.486, 19.972], [10.207, 5.279, 18.507], [10.248, 2.679, 12.741], [1.698, 3.104, 12.019], [0.678, 9.952, 19.598], [3.272, 8.269, 12.247], [0.145, 0.492, 13.501], [6.623, 8.551, 16.048], [9.174, 7.693, 13.296], [0.021, 7.382, 17.051], [0.259, 5.061, 14.868], [1.714, 2.263, 19.958], [8.697, 3.584, 12.747], [5.706, 8.308, 17.817]]}, "structure_after_r2SCAN": {"cell_angstrom": [10.5, 10.5, 29.0], "elements": "O O O O O Si O Si O O O O Si O Si O Si O Si O O O O Si O Si Si Si O Si O O O Si O Si Si O Si Si O O Si O O Si O Si O O O O O O O Si Si O O O O Si O O O O O O Si O O Si O Hf O O O O Hf Hf O O Hf O O Hf O O Hf O Hf O O O O O Hf O Hf O O O O O O O Hf O O O Hf Hf Hf O O Hf O Hf Hf O O O Hf Hf Hf O O O O O O Hf Hf Hf O O Hf O O O O O O Hf Na O O O O Na Na O Na Ta Na O Na O Ta O", "tags": "0001011101010110011000000001011011100000001011011100110001011111101111011222212112112211212122221211222212212112211212122211112221121112111112121111111111111111", "positions_angstrom": [[1.98, 3.914, 8.203], [7.871, 2.614, 8.321], [5.545, 5.747, 6.825], [5.404, 8.22, 10.715], [4.013, 0.08, 6.245], [2.761, 9.821, 12.162], [0.862, 7.47, 11.083], [10.034, 2.207, 15.699], [9.98, 6.447, 5.444], [5.377, 0.724, 13.807], [4.756, 4.007, 8.593], [5.098, 1.752, 9.736], [0.583, 4.335, 8.933], [7.162, 9.821, 9.904], [4.238, 7.4, 11.379], [0.914, 9.46, 9.183], [7.845, 2.907, 6.706], [6.376, 0.025, 16.158], [3.577, 1.102, 9.82], [8.814, 4.104, 6.185], [8.344, 1.584, 5.871], [6.611, 7.559, 8.502], [1.002, 4.284, 5.79], [5.262, 9.753, 6.861], [1.362, 9.98, 6.669], [8.335, 0.04, 6.393], [10.143, 5.045, 6.284], [0.462, 8.974, 10.666], [5.351, 8.254, 6.238], [3.296, 4.446, 15.515], [8.299, 3.472, 10.924], [2.798, 0.661, 8.497], [7.966, 0.097, 12.45], [8.301, 10.318, 10.918], [2.969, 10.462, 13.605], [9.176, 7.733, 6.082], [5.084, 4.227, 7.023], [10.095, 8.07, 7.379], [2.203, 3.553, 6.615], [0.196, 9.522, 7.734], [6.27, 3.27, 6.456], [4.989, 9.603, 8.448], [4.319, 10.293, 14.566], [9.394, 0.018, 7.648], [9.006, 1.06, 10.214], [1.834, 6.19, 10.959], [2.123, 1.965, 6.31], [3.986, 4.998, 12.514], [9.384, 9.071, 10.942], [3.766, 0.312, 15.989], [6.756, 10.362, 6.732], [8.835, 9.25, 5.464], [2.398, 5.427, 12.286], [3.246, 6.682, 10.266], [10.26, 2.956, 9.106], [2.582, 0.539, 6.898], [6.294, 7.138, 6.955], [3.592, -0.006, 10.965], [7.734, 7.048, 6.274], [3.931, 4.368, 13.959], [7.475, 2.632, 13.727], [4.434, 3.25, 9.983], [4.878, 6.345, 12.414], [0.826, 1.464, 15.012], [2.942, 2.558, 10.28], [10.331, 5.324, 7.886], [4.664, 4.082, 11.344], [0.914, 5.094, 10.274], [8.792, 2.571, 9.679], [0.093, 8.865, 14.351], [3.7, 4.014, 6.207], [6.058, 8.805, 9.387], [2.104, 5.5, 15.906], [1.661, 7.316, 21.802], [5.158, 0.633, 23.33], [-0.09, 0.946, 21.503], [5.157, 3.44, 23.268], [9.503, 3.572, 15.046], [8.661, 2.066, 21.797], [5.244, 0.902, 17.739], [7.927, 9.079, 14.68], [1.658, 0.633, 23.325], [3.406, 3.371, 19.26], [8.148, 8.684, 17.328], [5.162, 8.693, 23.276], [5.162, 7.317, 21.806], [1.912, 4.629, 18.763], [0.85, 10.177, 17.126], [3.411, 9.982, 22.901], [6.637, 0.107, 18.949], [-0.088, 9.984, 22.899], [2.684, 2.984, 15.582], [3.41, 0.947, 21.51], [8.661, 5.881, 23.327], [5.156, 5.879, 23.33], [6.914, 8.725, 21.325], [6.905, 8.765, 19.176], [-0.09, 6.199, 21.508], [7.306, 0.726, 14.27], [3.528, 2.16, 17.747], [1.659, 5.88, 23.323], [3.41, 6.2, 21.507], [1.657, 3.44, 23.262], [6.91, 6.201, 21.514], [6.404, 2.559, 17.399], [3.404, 3.47, 21.312], [-0.092, 4.729, 22.892], [7.242, 5.242, 18.269], [-0.09, 8.72, 21.322], [3.43, 6.945, 17.725], [0.031, 3.415, 19.066], [3.406, 4.73, 22.894], [5.159, 2.066, 21.801], [8.682, 2.7, 19.539], [1.661, 7.619, 19.447], [6.912, 9.983, 22.906], [4.932, 4.704, 19.081], [1.659, 2.065, 21.794], [3.526, 8.406, 19.158], [1.664, 8.691, 23.271], [8.659, 3.442, 23.266], [-0.095, 3.471, 21.309], [1.474, 6.296, 17.743], [5.318, 6.103, 17.691], [9.918, 9.306, 16.018], [3.708, 10.198, 18.598], [6.908, 3.474, 21.315], [6.91, 0.951, 21.516], [8.662, 8.692, 23.279], [4.953, 8.776, 14.743], [5.173, 2.197, 19.705], [6.908, 4.731, 22.898], [6.776, 3.432, 19.106], [2.073, 1.26, 16.627], [6.959, 6.658, 16.198], [8.665, 0.634, 23.327], [8.67, 6.617, 17.773], [4.654, 4.866, 16.312], [0.141, 2.452, 17.245], [9.2, 5.403, 13.015], [8.972, 0.927, 15.591], [3.419, 8.724, 21.32], [8.51, 7.477, 19.569], [8.662, 7.319, 21.807], [6.851, 4.002, 15.582], [1.212, 9.968, 11.712], [5.273, 7.482, 19.74], [10.078, 5.256, 18.273], [10.441, 2.646, 12.587], [2.069, 2.512, 13.371], [0.4, 9.814, 19.385], [3.243, 8.305, 12.258], [-0.085, 0.4, 13.254], [6.55, 8.566, 15.854], [9.039, 7.721, 13.015], [-0.113, 7.334, 16.792], [0.227, 5.669, 14.672], [1.587, 2.235, 19.692], [8.933, 3.6, 12.835], [5.6, 8.317, 17.597]]}, "run_times": ["melt and quench of 2 cells with the learned potential PET-MAD, 64 runs (160 atoms): 1,994 to 6,026 s each on 4 vCPUs (AMD EPYC, Intel Xeon).", "r²SCAN relaxation, 127 runs (160 atoms): 106 to 1,113 s each on 16 vCPUs (AMD EPYC, Intel Xeon).", "HSE06 single point, 4 runs (160 atoms): 590 to 739 s each on 16 vCPUs (AMD EPYC, Intel Xeon)."]}